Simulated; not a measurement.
{"material": "amorphous Ge₂₈Si₂₄As₈Se₄₀", "nominal_atomic_percent": {"As": 8.0, "Ge": 28.0, "Se": 40.0, "Si": 24.0}, "how_its_cells_were_made": "A learned potential (a NEP) cooled 6 melts of about 100 atoms (starting temperature 1200 K) at 0.7 K/ps, under 0.3 GPa, and another, PET-MAD, annealed them. VASP, in r²SCAN+rVV10 without spin, then relaxed each glass's atoms and volume at 0 K. The melts were cooled under a load, which was chosen to bring six trial glasses near their measured densities. So fast a quench leaves more disorder than a real glass has, and the composition may really crystallise or unmix.", "cell": "Number 4 of 6. One cell's values scatter about the glass's.", "atoms_in_the_cell": {"As": 8, "Ge": 28, "Se": 40, "Si": 24}, "structure": {"method": "A learned potential's quench, last relaxed in r²SCAN+rVV10 by our DFT code.", "cubic_cell_side_angstrom": 13.703, "positions_angstrom": {"As": [[4.53, 11.58, 8.72], [9.87, 0.35, 11.42], [8.53, 8.98, 10.04], [6.0, 11.0, 12.64], [0.76, 5.23, 8.63], [5.94, 5.2, 11.72], [0.31, 12.51, 8.38], [0.69, 11.44, 4.13]], "Ge": [[10.06, 5.47, 2.55], [11.47, 11.56, 0.98], [10.78, 9.86, 9.67], [11.13, 1.27, 3.1], [13.42, 3.62, 7.1], [13.56, 7.03, 5.06], [1.43, 3.69, 3.78], [4.36, 9.29, 5.77], [13.07, 7.06, 7.61], [0.42, 10.95, 6.55], [2.71, 13.39, 8.12], [7.09, 2.99, 8.86], [5.28, 8.75, 12.03], [4.97, 1.56, 13.06], [13.26, 7.32, 11.53], [7.75, 3.59, 11.24], [1.87, 7.04, 12.68], [4.63, 12.26, 11.03], [11.14, 7.99, 12.8], [9.73, 11.97, 12.82], [9.33, 13.54, 6.19], [2.81, 5.43, 0.75], [1.91, 10.11, 2.01], [4.84, 4.1, 13.6], [13.09, 8.81, 9.49], [7.57, 0.69, 7.93], [8.39, 12.82, 9.86], [8.51, 10.1, 3.78]], "Se": [[6.53, 4.05, 1.64], [3.17, 8.97, 13.26], [12.97, 3.35, 11.89], [6.93, 11.4, 2.41], [7.82, 11.42, 5.92], [1.27, 3.74, 1.41], [2.96, 6.26, 10.67], [7.22, 6.62, 4.48], [5.16, 3.48, 4.8], [2.06, 9.1, 7.09], [11.91, 9.99, 6.22], [7.27, 7.72, 1.27], [11.25, 3.78, 3.98], [3.76, 0.87, 3.58], [2.1, 1.04, 10.19], [0.36, 8.16, 1.7], [8.19, 0.99, 4.21], [4.74, 3.7, 8.83], [3.68, 8.74, 3.29], [8.23, 4.14, 7.02], [5.32, 0.8, 7.02], [0.87, 11.66, 12.04], [11.73, 5.81, 0.63], [10.36, 11.97, 8.63], [3.01, 6.08, 6.38], [6.95, 0.83, 0.53], [3.01, 0.39, 0.1], [13.27, 0.51, 1.84], [11.15, 7.24, 4.13], [5.69, 0.76, 10.88], [10.41, 11.89, 3.31], [10.42, 9.16, 1.16], [9.95, 2.72, 0.48], [3.54, 11.6, 5.4], [1.65, 2.04, 6.91], [12.16, 0.67, 5.35], [10.68, 6.59, 7.84], [11.37, 2.83, 8.19], [5.72, 7.49, 8.53], [11.53, 10.48, 11.89]], "Si": [[2.9, 9.95, 9.15], [4.96, 13.32, 5.1], [6.99, 12.77, 4.2], [3.84, 6.48, 2.71], [9.61, 5.03, 11.09], [4.1, 8.13, 10.03], [12.97, 5.15, 10.45], [13.22, 4.61, 4.89], [8.43, 1.73, 12.69], [6.92, 7.09, 12.78], [11.01, 4.85, 9.24], [6.44, 5.0, 5.92], [8.01, 10.93, 11.39], [9.04, 7.3, 11.67], [12.11, 8.74, 2.69], [3.41, 4.91, 4.44], [12.18, 10.61, 4.05], [11.04, 4.2, 12.81], [4.92, 5.58, 7.55], [0.15, 0.07, 3.97], [0.84, 10.77, 9.88], [1.81, 1.51, 4.66], [6.14, 6.13, 2.47], [2.56, 13.19, 11.74]]}}, "density": {"method": "The volume that VASP's r²SCAN+rVV10 gave after the learned potential's quench.", "known_error": "It was about 4% under the measured density in 32 chalcogenide glasses and films.", "g_per_cm3": 4.17}, "thermal_conductivity": {"method": "Calculated by the harmonic theory of Allen and Feldman, in r²SCAN+rVV10 without spin, by our plane-wave PAW DFT code. That relaxed the cell's atoms again at its volume, to 0.003 eV/Å, and found its force constants by perturbation theory, at 300 eV and Γ. They were interpolated to 4×4×4 wavevectors. The long-ranged forces of the Born charges are left out in this cell, where the filled and empty levels at that k-point, which may be a defect's, lie within 0.5 eV, and the levels there are smeared by 0.05 eV. A mode's diffusivity sums its couplings to the others by the heat flux, and we gave that sum's delta function a Gaussian's standard deviation of 0.52 meV, which is four spacings of the lower half of the modes. The modes have Bose–Einstein statistics, and the structure is frozen at every temperature. Anharmonicity, the long free paths of sound waves, any electrons' heat and a film's interfaces are left out.", "known_error": "It usually reads low, and it failed its check on changes. For about 35 chalcogenide glasses and films at room temperature, it gave a median of about 0.75 of the measured value, and 0.6 to 1.15 for eight in ten. Most bulk selenides read about 0.7, as did Ge₂Sb₂Te₅, the best-measured film, while one laboratory's films and two Te-rich glasses mostly read high. It followed the changes among bulk Ge–Ga–Se glasses, but among like tellurides it did worse than assuming none. Other temperatures are unchecked, and many such glasses soften or crystallise below 600 K.", "at_300_k_w_per_m_k": 0.206, "along_x_y_and_z_at_300_k_w_per_m_k": [0.19, 0.218, 0.209], "by_temperature_w_per_m_k": {"100 K": 0.178, "150 K": 0.194, "200 K": 0.201, "250 K": 0.204, "300 K": 0.206, "400 K": 0.208, "500 K": 0.209, "600 K": 0.21}}, "run_times": ["r²SCAN+rVV10 relaxation, perturbation theory and Allen–Feldman sums in our DFT code (100 atoms): 721 s on 16 vCPUs (AMD EPYC)."]}